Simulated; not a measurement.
{"formula": "TaV3C2", "space_group": "Imma", "property": "orbital make-up of the electronic states", "method": {"name": "r²SCAN, with Löwdin's projections of the states", "program": "our DFT code", "known_error": "In our tests on 61 crystals, our DFT code and VASP agreed within 0.05 eV on a centre and 1 point on a share nine times in ten, but another choice of orbitals often changes a share by 10 to 60% of itself, and typically moves a centre by 0.1 eV, or by 0.3 for an early metal's d and 0.7 for a metal's p."}, "notes": ["Our DFT code projects the states on free atoms' orbitals, made orthogonal by Löwdin's method, and our own script averages over energy, so counts and shares are approximate.", "A shell's centre is the mean energy of the middle 80% of its filled states, over all its element's atoms, and its marks are the means around their 10% and 90% points. Its count includes its share of the bonds, so a formally empty shell has one too.", "Energies are from the Fermi level, and states are counted down to −17 eV. A shell may have gaps between its marks, so its centre is a mean and needn't be a level. Weight in a distant band can pull a mark far out, and the centre too.", "Densities of states are of both spins, and are converged to about 5%, except beside narrow peaks and in dips. Those at the Fermi level are averaged over about 0.1 eV, so beside a steep edge they take in its tail.", "The rest of the states lies in shells that aren't named, such as most elements' outer s, or in no orbital, as between the atoms. Most metals' empty p shells aren't projected on, so their neighbours' counts and shares take in part of that weight.", "These states are calculated without spin–orbit coupling, which would split Ta 5d."], "values": {"filled_shells": {"Ta 5d": {"electrons_per_atom": 3.9, "centre_eV": -3.21, "lower_mark_eV": null, "upper_mark_eV": -0.9}, "V 3d": {"electrons_per_atom": 3.9, "centre_eV": -2.39, "lower_mark_eV": -6.1, "upper_mark_eV": -0.5}, "C 2p": {"electrons_per_atom": 3.4, "centre_eV": -4.68, "lower_mark_eV": -6.2, "upper_mark_eV": -3.1}}, "states_at_the_fermi_level_per_eV_per_atom": 0.65, "mean_states_per_eV_per_atom_in_ranges_from_the_fermi_level": {"−1.5 to 0 eV": 0.55, "−0.3 to 0 eV": 0.57, "0 to 0.3 eV": 0.75, "0 to 1.5 eV": 0.88}, "shares_at_the_fermi_level_percent": {"V 3d": 81, "Ta 5d": 12, "C 2p": 3, "the rest": 3}, "states_at_the_fermi_level_per_eV_per_atom_of_its_element": {"Ta 5d": 0.48, "V 3d": 1.05, "C 2p": 0.066}}, "structure": {"cell": {"a": 6.057, "b": 6.674, "c": 7.007}, "sites": [["Ta", "4e", 0, 0.25, 0.038], ["V", "4e", 0, 0.25, 0.4488], ["V", "8g", 0.25, 0.5492, 0.25], ["C", "4c", 0.25, 0.25, 0.25], ["C", "4e", 0, 0.25, 0.732]], "relaxed_in": "r²SCAN", "starting_structure": "a calculated one from the Alexandria database"}, "ground_state": {"method": "r²SCAN", "program": "our DFT code", "energy_above_hull_meV_per_atom": 106, "magnetic_order": "none"}, "notes_on_the_results": {"notes": ["Part of Ta 5d lies far down, among the s bands, which pull its lower mark down to −8.1 eV, so that isn't given as a value.", "Within 1.5 eV of the Fermi level the density of states, per eV and atom and averaged over about 0.1 eV, is highest (1.27) at +1.05 eV. Within 1.5 eV of the Fermi level it is lowest (0.42) at −0.65 eV."]}, "run_times": {"this_property": ["Our DFT code, r²SCAN single point with density of states (12 atoms, 8×8×8 k-mesh, 15×15×15 k-mesh for the density of states): 33 s on 16 vCPUs (AMD EPYC)."]}}